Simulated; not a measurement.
{"formula": "Np2AsON", "space_group": "P3m1", "property": "orbital make-up of the electronic states", "method": {"name": "r²SCAN, with Löwdin's projections of the states", "program": "our DFT code", "known_error": "In our tests on 61 crystals, our DFT code and VASP agreed within 0.05 eV on a centre and 1 point on a share nine times in ten, but another choice of orbitals often changes a share by 10 to 60% of itself, and typically moves a centre by 0.1 eV, or by 0.3 for an early metal's d and 0.7 for a metal's p."}, "notes": ["Our DFT code projects the states on free atoms' orbitals, made orthogonal by Löwdin's method, and our own script averages over energy, so counts and shares are approximate.", "A shell's centre is the mean energy of the middle 80% of its filled states, over all its element's atoms, and its marks are the means around their 10% and 90% points. Its count includes its share of the bonds, so a formally empty shell has one too.", "What a shell has below the lowest energy that is counted, as in the 2s bands of N, O and F, is left out, so its count can be short.", "Energies are from the Fermi level, and states are counted down to −12 eV, or −17 for As 4s. A shell may have gaps between its marks, so its centre is a mean and needn't be a level. Weight in a distant band can pull a mark far out, and the centre too.", "In reality the 5f states of Np are much changed by spin–orbit coupling and by correlation, which are left out, so their figures are only a rough guide.", "Densities of states are of both spins, and are converged to about 5%, except beside narrow peaks and in dips. Those at the Fermi level are averaged over about 0.1 eV, so beside a steep edge they take in its tail.", "The rest of the states lies in shells that aren't named, such as most elements' outer s, or in no orbital, as between the atoms. Most metals' empty p shells aren't projected on, so their neighbours' counts and shares take in part of that weight.", "The d shell of Np is wide enough to take in part of the neighbours' states, so its weight in the filled states and at the Fermi level can be too high.", "The remaining notes are on the crystal's structure and ground state.", "A partly filled 5f shell has several states in r²SCAN, and a calculation can end in one that is up to 0.1 eV per atom above the lowest, with another gap and another ranking of the magnetic orders. In our tests, r²SCAN's volumes for metals with moments on uranium, plutonium or americium ran from 6% too small to 15% too large.", "The ground state's moments on neptunium are the spins alone, without the orbital moments that spin–orbit coupling brings. The real moments on neptunium, and their order, may be quite different, and in many such metals they vanish.", "DFT can miss strong correlation in the 5f bands of neptunium, so the real states at the Fermi level may be quite different.", "r²SCAN can give a metal moments that are too large, or that the real one lacks, and can choose the wrong order."], "caution": "The crystal's structure or ground state is in some doubt; see the notes after the results.", "structure": {"cell": {"a": 3.87, "c": 6.771}, "sites": [["Np", "1a", 0, 0, 0], ["Np", "1b", "1/3", "2/3", 0.431], ["As", "1c", "2/3", "1/3", 0.7126], ["O", "1a", 0, 0, 0.3434], ["N", "1b", "1/3", "2/3", 0.0931]], "relaxed_in": "r²SCAN", "starting_structure": "a guess, made by putting other elements into another crystal's structure, and relaxing or resizing it with learned potentials"}, "values": {"filled_shells": {"Np 6d": {"electrons_per_atom": 1.9, "centre_eV": -3.75, "lower_mark_eV": -7.8, "upper_mark_eV": -1.1}, "Np 5f": {"electrons_per_atom": 3.9, "centre_eV": -1.16, "lower_mark_eV": -3.2, "upper_mark_eV": -0.4}, "As 4s": {"electrons_per_atom": 1.4, "centre_eV": -10.07, "lower_mark_eV": -10.4, "upper_mark_eV": -8.7}, "As 4p": {"electrons_per_atom": 3.5, "centre_eV": -1.92, "lower_mark_eV": -3.6, "upper_mark_eV": -0.8}, "O 2p": {"electrons_per_atom": 4.6, "centre_eV": -5.24, "lower_mark_eV": -5.9, "upper_mark_eV": -3.6}, "N 2p": {"electrons_per_atom": 3.7, "centre_eV": -3.29, "lower_mark_eV": -4.3, "upper_mark_eV": -1.8}}, "states_at_the_fermi_level_per_eV_per_atom": 0.17, "mean_states_per_eV_per_atom_in_ranges_from_the_fermi_level": {"−1.5 to 0 eV": 0.97, "−0.3 to 0 eV": 0.38, "0 to 0.3 eV": 0.25, "0 to 1.5 eV": 1.14}, "shares_at_the_fermi_level_percent": {"Np 5f": 85, "As 4p": 8, "Np 6d": 5, "N 2p": 1, "O 2p": 1, "the rest": 1}, "states_at_the_fermi_level_per_eV_per_atom_of_its_element": {"Np 6d": 0.02, "Np 5f": 0.37, "As 4s": 0.0, "As 4p": 0.071, "O 2p": 0.007, "N 2p": 0.01}}, "ground_state": {"method": "r²SCAN", "program": "our DFT code", "energy_above_hull_meV_per_atom": 0, "magnetic_order": "ferromagnetic"}, "notes_on_the_results": {"notes": ["Within 1.5 eV of the Fermi level the density of states, per eV and atom and averaged over about 0.1 eV, is highest (2.49) at +1.30 eV. Within 1.5 eV of the Fermi level it is lowest (0.17) at the Fermi level.", "The remaining notes are on the crystal's structure and ground state.", "The ground state's bands, in r²SCAN, touch or overlap only slightly, and that functional can close a real gap.", "Spin–orbit coupling takes the ground state's density of states at the Fermi level from 0.17 to 0.21 per eV per atom."]}, "run_times": {"this_property": ["Our DFT code, r²SCAN single point with density of states (5 atoms, 726 k-points, 4,000-point k-mesh for the density of states, spin-polarised): 42 s on 16 vCPUs (AMD EPYC)."]}}